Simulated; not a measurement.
{"formula": "DyNiSb", "space_group": "F-43m", "property": "the band gap in the modified Becke–Johnson potential, a semilocal stand-in for a hybrid", "method": {"name": "the mBJ potential, starting from the crystal as relaxed in r²SCAN", "program": "VASP 6.6.1", "run_in": "mBJ", "in_general": "Tran and Blaha's potential (2009) is made for gaps. It is self-consistent on the ground state's structure and magnetic order, without spin–orbit coupling. In our tests against measured gaps, it erred by 0.2 eV without bias for 29 common s–p semiconductors, where r²SCAN was 0.55 too low. mBJ averaged 0.7 too low for wide-gap insulators, 0.4 for empty d shells and 1.3 for copper(I). Open d shells can be far off. VASP gives the potential and its levels, and our own scripts find the band edges.", "caveats": ["The authors of mBJ fitted its two parameters to the measured band gaps of 23 solids, and this crystal may have been among them.", "Our PAW files hold the 4f electrons of Dy in the core, as those of a trivalent ion, so its 4f moments and levels are left out unless a method treats that shell by name."]}, "values": {"band_gap_in_mBJ_in_eV": 0.33, "excess_of_the_least_direct_gap_over_the_band_gap_in_mBJ_in_eV": 0.79}, "structure": {"cell": {"a": 6.309}, "sites": [["Dy", "4a", 0, 0, 0], ["Ni", "4c", 0.25, 0.25, 0.25], ["Sb", "4b", 0.5, 0.5, 0.5]], "relaxed_in": "r²SCAN", "starting_structure": "a measured one from the Crystallography Open Database"}, "notes_on_the_results": {"notes": ["Band gap in mBJ, by VASP, on the structure that r²SCAN gave: 0.33 eV, indirect, from Γ to X. The least direct gap is 1.12 eV, at a point near k = (0.12, 0.05, 0). Here k is in the reciprocal axes of the conventional cell.", "The potential's strength c, which follows from the cell's mean of |∇ρ|/ρ, is 1.20. Becke and Johnson's own potential has c = 1.", "Band gap in r²SCAN itself, by our DFT code in the ground state: 0.42 eV, indirect, from Γ to X."]}, "run_times": {"this_calculation": ["VASP, mBJ ground state and band-edge search (3 atoms, 7×7×7 k-mesh): 66 s on 16 vCPUs (Intel Xeon)."]}}